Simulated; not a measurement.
{"formula": "LiNb3Cl8", "space_group": "Cmce", "property": "electric field gradients and quadrupole couplings", "method": {"name": "r²SCAN", "program": "dft", "known_error": "In our tests on 74 crystals, 83 quadrupole couplings of various elements lay typically 10% from the measured ones, and within 25% four times in five, though small ones can be far off."}, "notes": ["The gradients are for atoms at rest. Vzz is the tensor's principal value of largest size. A coupling is the size of eQVzz/h, for the isotope's tabulated quadrupole moment Q (Stone, IAEA, INDC(NDS)-0833, 2021). A site's number counts its element's sites in the structure's order."], "values": {"sites": {"Li": {"Vzz_1e21_V_per_m2": 0.166, "asymmetry": 0.46, "isotope": "7Li", "quadrupole_coupling_size_MHz": 0.161, "highest_NQR_line_MHz": 0.083}, "Nb1": {"Vzz_1e21_V_per_m2": -5.34, "asymmetry": 0.15, "isotope": "93Nb", "quadrupole_coupling_size_MHz": 41.3, "highest_NQR_line_MHz": 6.87}, "Nb2": {"Vzz_1e21_V_per_m2": 3.01, "asymmetry": 0.37, "isotope": "93Nb", "quadrupole_coupling_size_MHz": 23.3, "highest_NQR_line_MHz": 3.83}, "Nb3": {"Vzz_1e21_V_per_m2": 3.16, "asymmetry": 0.49, "isotope": "93Nb", "quadrupole_coupling_size_MHz": 24.4, "highest_NQR_line_MHz": 3.99}, "Cl1": {"Vzz_1e21_V_per_m2": 10.6, "asymmetry": 0.49, "Vzz_axis": "along a", "isotope": "35Cl", "quadrupole_coupling_size_MHz": 20.9, "highest_NQR_line_MHz": 10.8}, "Cl2": {"Vzz_1e21_V_per_m2": -10.0, "asymmetry": 0.58, "Vzz_axis": "along a", "isotope": "35Cl", "quadrupole_coupling_size_MHz": 19.9, "highest_NQR_line_MHz": 10.5}, "Cl3": {"Vzz_1e21_V_per_m2": 13.3, "asymmetry": 0.49, "Vzz_axis": "at 89° to its shortest bond (to Li)", "isotope": "35Cl", "quadrupole_coupling_size_MHz": 26.3, "highest_NQR_line_MHz": 13.7}, "Cl4": {"Vzz_1e21_V_per_m2": -10.3, "asymmetry": 0.51, "Vzz_axis": "along a", "isotope": "35Cl", "quadrupole_coupling_size_MHz": 20.3, "highest_NQR_line_MHz": 10.6}, "Cl5": {"Vzz_1e21_V_per_m2": -9.04, "asymmetry": 0.46, "Vzz_axis": "at 89° to its shortest bond (to Nb)", "isotope": "35Cl", "quadrupole_coupling_size_MHz": 17.9, "highest_NQR_line_MHz": 9.24}, "Cl6": {"Vzz_1e21_V_per_m2": -9.03, "asymmetry": 0.51, "Vzz_axis": "at 90° to its shortest bond (to Nb)", "isotope": "35Cl", "quadrupole_coupling_size_MHz": 17.8, "highest_NQR_line_MHz": 9.29}}}, "structure": {"cell": {"a": 12.882, "b": 13.299, "c": 13.506}, "sites": [["Li", "8f", 0, 0.0815, 0.0862], ["Nb", "8d", 0.3396, 0, 0], ["Nb", "8f", 0, 0.0907, 0.3776], ["Nb", "8f", 0, 0.1246, 0.5898], ["Cl", "8d", 0.1343, 0, 0], ["Cl", "8f", 0, 0.0406, 0.7527], ["Cl", "8f", 0, 0.2061, 0.207], ["Cl", "8f", 0, 0.2438, 0.96], ["Cl", "16g", 0.1876, 0.1094, 0.3566], ["Cl", "16g", 0.188, 0.147, 0.6072]], "relaxed_in": "r²SCAN", "starting_structure": "a calculated one from the Materials Project"}, "ground_state": {"method": "r²SCAN", "program": "dft", "energy_above_hull_meV_per_atom": 0, "magnetic_order": "none"}, "notes_on_the_results": {"notes": ["By Löwdin's projections, Cl1's p orbital along the axis of Vzz holds 1.78 electrons, and the two across it 1.95 each on average; Cl3's p orbital along the axis of Vzz holds 1.73 electrons, and the two across it 1.94 each on average; Cl4's p orbital along the axis of Vzz holds 1.89 electrons, and the two across it 1.73 each on average. These counts move charge from anions to cations, so they compare only between sites with like neighbours, and to about 0.03 electron. In our tests such counts followed large changes of a gradient, but not always those of about 10%.", "The remaining notes are on the crystal's structure and ground state.", "At its size, the gap in r²SCAN is typically 20 to 40% too narrow, by our tests, and can be under half the real one."]}, "run_times": {"this_property": ["r²SCAN single point with electric field gradients (48 atoms, 32 k-points): 22 s on 16 vCPUs (AMD EPYC).", "r²SCAN single point (48 atoms, 32 k-points): 35 s on 16 vCPUs (AMD EPYC).", "Together these used 15 vCPU-minutes."]}}